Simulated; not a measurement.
{"formula": "Sn", "space_group": "Fd-3m", "property": "relaxed structure and ground state", "method": {"name": "optB88-vdW", "program": "VASP 6.6.1", "in_general": "The crystal is relaxed with density functional theory in VASP, a plane-wave PAW code, using optB88-vdW, a nonlocal van der Waals functional, with spin. DFT starts from a learned potential's guess (PET-MAD or PET-OMat) where that lies near the starting structure, and from the starting structure too where the guess goes far. A few collinear magnetic orders are tried wherever a moment survives, and the relaxation keeps the starting symmetry unless such an order lowers it. All this is at 0 K, for perfectly ordered crystals, without zero-point energy, spin–orbit coupling or a Hubbard U. VASP gives the energies, forces and stresses, and our own optimiser moves the atoms and the cell, with the stress corrected for the finite cutoff."}, "notes": ["Formation energy: 0.000 eV per atom, from grey Sn (space group Fd-3m)."], "structure": {"origin_choice": 2, "cell": {"a": 6.632}, "sites": [["Sn", "8a", 0.125, 0.125, 0.125]], "relaxed_in": "optB88-vdW", "starting_structure": "a measured one from the Crystallography Open Database", "before_relaxation": {"space_group": "Fd-3m", "origin_choice": 2, "cell": {"a": 6.491}, "sites": [["Sn", "8a", 0.125, 0.125, 0.125]]}}, "values": {"volume_Å3_per_atom": 36.46, "density_g_per_cm3": 5.41, "formation_energy_eV_per_atom": 0.0, "band_gap_eV": 0.0, "magnetic_order": "none"}, "measured": ["Measured at an unlisted temperature: a = 6.491 Å (Wyckoff, Crystal Structures, volume 1, 1963; COD 9008568). The relaxed volume is 6.7% larger."], "notes_on_the_results": {"notes": ["Relaxed Sn: space group Fd-3m, 2 atoms in the primitive cell, 36.46 Å³ per atom, 5.41 g/cm³", "Neighbours: Sn has 4 Sn at 2.87 Å [tetrahedron].", "Magnetism: no moments survive from a start with parallel spins.", "Band gap (optB88-vdW): none, as the valence and conduction bands overlap, by at least 0.28 eV. The density of states at the Fermi level, averaged over about 0.1 eV, is 0.08 per eV per atom."]}, "run_times": {"this_calculation": ["VASP, optB88-vdW single point (2 atoms, 4×4×4 k-mesh, spin-polarised, light settings): 13 s on 16 vCPUs (AMD EPYC).", "The learned potential PET-OMat, finite-difference Hessian to precondition DFT's relaxation, 2 runs (2 atoms): 10 to 11 s each on 4 vCPUs (AMD EPYC).", "VASP, optB88-vdW relaxation, 2 runs (2 atoms, 3 steps): 57 s (12×12×12 k-mesh) and 2.2 min (9×9×9 k-mesh) on 16 vCPUs (AMD EPYC).", "VASP, optB88-vdW single point with band energies (2 atoms, 9×9×9 k-mesh, bands at 275 k-points): 67 s on 16 vCPUs (AMD EPYC).", "Together these used 73 vCPU-minutes."]}}